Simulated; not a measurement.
{"formula": "Sr2RuO4", "space_group": "I4/mmm", "property": "thermal expansion", "method": {"name": "harmonic phonons by finite displacements in r²SCAN", "program": "Our DFT code for the forces and phonopy 4.13 for the interpolation, with our own scripts for the force constants and sums", "known_error": "In our tests of r²SCAN, 11 of 136 crystals with a measured structure had an imaginary mode, and in 7 crystals whose lowest mode was at 20i to 73i cm⁻¹, VASP's lay within 9 cm⁻¹ of it."}, "notes": ["The electrons are smeared by 0.15 eV, which weakens any anomaly that comes from the Fermi surface.", "The k-points can move a metal's low modes far: in our tests a denser mesh raised one by half in one metal, and made a large imaginary one real in another.", "The spectrum is that of this magnetic state, and weak moments that the real metal lacks could hide an instability.", "Wavevectors q are in the reciprocal axes of the conventional cell.", "The remaining notes are on the crystal's structure and ground state.", "Without a U, r²SCAN can turn an insulating oxide or halide with moments into a metal.", "r²SCAN can give a metal moments that are too large, or that the real one lacks, and can choose the wrong order."], "caution": "Some of these results are doubtful; see the notes after them.", "structure": {"cell": {"a": 3.89, "c": 12.692}, "sites": [["Sr", "4e", 0, 0, 0.3538], ["Ru", "2a", 0, 0, 0], ["O", "4c", 0, 0.5, 0], ["O", "4e", 0, 0, 0.1618]], "relaxed_in": "r²SCAN", "starting_structure": "a measured one from the Crystallography Open Database"}, "values": {"mean_linear_expansion_at_300_K_1e-6_per_K": null}, "ground_state": {"method": "r²SCAN", "program": "our DFT code", "energy_above_hull_meV_per_atom": 0, "magnetic_order": "ferromagnetic", "kind_of_order_is_decided_in_this_method": false}, "notes_on_the_results": {"notes": ["No expansion was calculated, since the quasi-harmonic approximation needs every phonon to be real.", "The imaginary modes weren't calculated again with more k-points, although too few can make one where the bands are steep.", "There are imaginary modes at 1 of the 4 wavevectors that were calculated. The lowest calculated mode is 124i cm⁻¹ at q = (1/2, 1/2, 0). It has 100% of its kinetic energy on O, and moves the atoms mostly perpendicular to c. O moves furthest. So in r²SCAN the crystal would distort at 0 K, but that functional can invent such a mode in a magnetic metal. In our test it gave a stable ferromagnet (hcp Co) a mode of about 250i cm⁻¹ in two codes, where PBEsol has a real one at 266 cm⁻¹.", "The remaining notes are on the crystal's structure and ground state.", "The magnetic order is undecided, since the lowest states are too close to rank with confidence.", "The Ru ions lie on a symmetry axis and, by a rough count from the net moment, may have their d level partly filled, and no run started from a Jahn–Teller distortion that alternates from ion to ion. So r²SCAN could have missed a gap that needs such a distortion, or an order of the orbitals or charges.", "The ground state leaves out spin–orbit coupling, which is strong on Ru, and can change or remove the moments, and with them the order and any gap."]}, "run_times": {"this_property": ["Our DFT code, r²SCAN single point (7 atoms, 1,024 k-points, spin-polarised): 25 s on 4 vCPUs (AMD EPYC).", "Our DFT code, r²SCAN single point, 24 runs (spin-polarised): from 24 s (7 atoms, 1,024 k-points) to 63 s (14 atoms, 512 k-points) on 16 vCPUs (AMD EPYC), summing to 18 min.", "phonopy, phonon spectrum and thermal properties from given force constants (7 atoms): 3 s on 4 vCPUs (AMD EPYC).", "phonopy, phonon density of states from given force constants (7 atoms): 2 s on 4 vCPUs (AMD EPYC).", "Together these used 4.9 vCPU-hours."]}}